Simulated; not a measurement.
{"formula": "CdSbAt", "space_group": "P2_1/m", "property": "refractive index and optical absorption", "method": {"name": "r²SCAN with spin–orbit coupling, by independent particles, with the shift that would give HSE06's gap without the coupling, and without excitons, local fields or phonons", "program": "dft", "known_error": "In our tests it missed 15 measured gaps of compounds of Tl, Pb or Bi by 0.4 eV on average, mostly too low, and eight refractive indices were 4% too high."}, "notes": ["Each transition is smeared by 0.1 eV, which limits how well an onset is placed.", "The remaining notes are on the crystal's structure and ground state.", "Nearly all the compounds of At from which the hull is built are copies of like elements' compounds, so a missing competing phase is likelier than usual.", "Spin–orbit coupling, left out unless a result names it, is strong in At. In our r²SCAN tests it raised four astatides' formation energies by 0.2 eV per At atom, lowered KAtF₄'s by as much, and narrowed the astatides' gaps by up to 0.9 eV.", "The ground state's two gaps alone don't show whether spin–orbit coupling has inverted the bands.", "With spin–orbit coupling a gap in r²SCAN+rVV10 is usually too narrow, unless the bands are inverted, so it needn't be nearer the real one than the gap without."], "caution": "Some of these results are doubtful; see the notes after them.", "values": {"refractive_index_at_long_wavelengths": 3.06, "electronic_permittivity": 9.39, "refractive_index_at_589_nm": 3.33, "refractive_index_at_589_nm_by_polarisation": {"at 30° from c": 3.28, "along b": 3.28, "at 14° from a": 3.44}, "birefringence_at_long_wavelengths": 0.23, "birefringence_at_589_nm": 0.162, "abbe_number": null, "onset_of_direct_absorption_at_1_per_μm_eV": 0.54, "onset_above_band_gap_eV": 0.0, "onset_of_direct_absorption_at_10_per_μm_eV": 1.84, "direct_absorption_at_589_nm_per_μm": 11, "efficiency_of_an_ideal_solar_cell_0.5_μm_thick_by_direct_absorption_percent": 14.6}, "structure": {"cell": {"a": 4.885, "b": 4.328, "c": 11.493, "beta": 105.67}, "sites": [["Cd", "2e", 0.1828, 0.25, 0.2084], ["Sb", "2e", 0.592, 0.25, 0.0823], ["At", "2e", 0.8421, 0.25, 0.6247]], "relaxed_in": "r²SCAN+rVV10", "starting_structure": "a guess, made by putting other elements into another crystal's structure, with its cell estimated from like compounds, by learned potentials and a fit to DFT's volumes"}, "ground_state": {"method": "r²SCAN+rVV10", "program": "dft", "energy_above_hull_meV_per_atom": 38, "magnetic_order": "none"}, "notes_on_the_results": {"notes": ["Every transition is moved up by 0.30 eV, which without the coupling would make the least direct gap 0.73 eV, as in HSE06. The coupling narrows r²SCAN's least direct gap by 0.19 eV, to 0.24 eV, which the shift makes 0.54 eV. It narrows r²SCAN's band gap by 0.19 eV, and the same change turns the 0.73 eV in HSE06 into 0.54 eV.", "Some polarisation reaches 1 per μm at 0.54 eV, and at 0.85 eV all of them do, a spread of 0.31 eV. The first polarisation lies at 28° from a and the last at 24° from c, 79° apart. In between, the strongest absorption falls back to 0.48 per μm, at 0.70 eV.", "Up to 8 eV, the mean ε₂, smoothed by 0.1 eV, has a peak of 10 at 3.5 eV.", "Light of 589 nm lies above the direct gap, so the index there is the real part of a complex one, which we haven't tested and which can change fast with the wavelength. The mean index rises by 0.1083 from 656 to 486 nm, for an Abbe number of 21.6, which doesn't count, since the crystal absorbs at or near those wavelengths.", "Sunlight (AM1.5G) offers 65.4 mA/cm² above the band gap of 0.54 eV, of which a film 500 nm thick on a mirror, with no reflection at its front, absorbs 57.8. With only the radiative loss of a perfect absorber with that gap, a film's efficiency would be 14.6%. That is as uncertain as the absorption near the edge.", "Without the coupling, by the same functional and shift, absorption would reach 1 per μm at 0.98 eV, which is 0.25 eV above its band gap of 0.73 eV; the spread between polarisations would be 0.67 eV; at 589 nm the absorption would be 8.4 per μm and the index 3.34; a film's efficiency would be 18.5%.", "Local fields would lower the index and the absorption most for light polarised perpendicular to its layers. In our tests on four layered semiconductors, that index less the one within the layers was 0.2 to 0.6 too high, so a large birefringence may be half the real one, and a small one many times too small or of the wrong sign. The shift exceeds the unshifted direct gap with the coupling, so the strength of the absorption near the edge is uncertain.", "The remaining notes are on the crystal's structure and ground state.", "In r²SCAN+rVV10, a gap as narrow as this crystal's is often half the real one, or less."]}, "run_times": {"this_property": ["r²SCAN single point, 2 runs (6 atoms): 13 s (50 k-points) and 31 s (168 k-points) on 4 vCPUs (Intel Xeon).", "r²SCAN single point with band energies (6 atoms, 100 k-points, bands at 182 k-points): 21 s on 16 vCPUs (Intel Xeon).", "r²SCAN single point with band energies (6 atoms, 100 k-points, bands at 5 k-points): 27 s on 4 vCPUs (Intel Xeon).", "HSE06 single point with band energies (6 atoms, 64 k-points, bands at 1 k-point): 23 s on 16 vCPUs (AMD EPYC).", "r²SCAN+SOC single point with band energies (6 atoms, 64 k-points, with a search for the band edges over many further k-points): 3.6 min on 16 vCPUs (Intel Xeon).", "r²SCAN+SOC ground state and band symmetries (6 atoms, 144 k-points): 79 s on 16 vCPUs (Intel Xeon).", "r²SCAN+SOC single point with independent-particle optics (6 atoms, 192 k-points, 1,536-point k-mesh for the optics, 80 empty bands): 24 min on 16 vCPUs (AMD EPYC).", "r²SCAN single point with independent-particle optics (6 atoms, 192 k-points, 1,536-point k-mesh for the optics, 40 empty bands): 95 s on 16 vCPUs (AMD EPYC).", "r²SCAN single point with independent-particle optics (6 atoms, 144 k-points, 40 empty bands, k·p interpolation between the k-points): 15 min on 4 vCPUs (Intel Xeon).", "Together these used 9.3 vCPU-hours."]}}